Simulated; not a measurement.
{"formula": "BaAu2Se2", "space_group": "I4_1/amd", "property": "Seebeck coefficient against doping and temperature", "of": {"carriers": "holes"}, "method": {"name": "Boltzmann equation at a constant relaxation time, on HSE06's bands with spin–orbit coupling, as our own script fitted them to its levels and r²SCAN's", "program": "The DFT code and BoltzTraP2 26.3.1", "known_error": "In our only tests with gaps over 1 eV in r²SCAN, on three oxides and TiCoSb, whose gaps reach 2.2 eV, it fell short of all 14 measured coefficients, typically by a third."}, "notes": ["BoltzTraP2 interpolated the bands from 131 k-points that symmetry leaves distinct, and misses further points near the edges by about 1 meV.", "Each mass is that of one parabolic band with as many holes and the same conductivity or Seebeck coefficient.", "The values without an axis are for grains of all orientations side by side.", "While one sign of carrier conducts, the coefficient depends on how the relaxation time changes with energy, and not on its length. The second set of values has scattering in proportion to the density of states, which in doped crystals missed measurements by more, nearly always falling short, and sometimes had the wrong sign.", "The highest power factor is sought among the dopings of 10¹⁷ to 10²¹ per cm³ that give the coefficient the carriers' own sign, and leave the Fermi level within 0.5 eV of the gap.", "Doping only moves the Fermi level in the static crystal's bands, which is crude at 10²¹ per cm³. Phonon drag and polarons are left out, and whether the crystal can be so doped or so heated isn't calculated.", "The remaining notes are on the crystal's structure and ground state.", "The gap in r²SCAN+rVV10 is typically 20 to 30% too narrow, by our tests."], "values": {"net_doping_per_cm3": [1e+18, 1e+19, 1e+20, 1e+21], "seebeck_coefficient_microvolt_per_K": {"300 K": [552, 356, 174, 47], "600 K": [646, 448, 254, 86], "900 K": [694, 496, 300, 117]}, "seebeck_coefficient_with_scattering_by_density_of_states_microvolt_per_K": {"300 K": [474, 282, 122, 34], "600 K": [588, 391, 204, 57], "900 K": [643, 445, 252, 76]}, "seebeck_coefficient_by_axis_microvolt_per_K": {"a": {"300 K": [555, 359, 177, 48], "600 K": [649, 451, 257, 86], "900 K": [696, 497, 301, 116]}, "c": {"300 K": [530, 333, 145, 33], "600 K": [612, 414, 221, 77], "900 K": [674, 477, 283, 132]}}, "conductivity_over_relaxation_time_1e18_per_ohm_m_s": {"300 K": [0.041, 0.41, 3.9, 32], "600 K": [0.036, 0.36, 3.5, 30], "900 K": [0.032, 0.32, 3.1, 27]}, "conductivity_over_relaxation_time_by_axis_1e18_per_ohm_m_s": {"a": {"300 K": [0.055, 0.55, 5.2, 45], "600 K": [0.049, 0.49, 4.8, 43], "900 K": [0.045, 0.45, 4.4, 38]}, "c": {"300 K": [0.013, 0.13, 1.1, 5.1], "600 K": [0.0088, 0.087, 0.8, 5.0], "900 K": [0.0068, 0.068, 0.65, 4.8]}}, "fermi_level_below_the_valence_band_top_eV": {"300 K": [-0.09, -0.03, 0.04, 0.2], "600 K": [-0.26, -0.14, -0.01, 0.19], "900 K": [-0.44, -0.26, -0.07, 0.17]}, "conductivity_mass_in_electron_masses": {"300 K": [0.69, 0.69, 0.73, 0.89], "600 K": [0.78, 0.79, 0.8, 0.94], "900 K": [0.88, 0.88, 0.9, 1.0]}, "seebeck_mass_in_electron_masses": {"300 K": [1.6, 1.6, 1.6, 1.6], "600 K": [1.6, 1.6, 1.6, 1.5], "900 K": [1.6, 1.6, 1.6, 1.5]}, "highest_power_factor_over_relaxation_time_1e10_W_per_m_K2_s": {"300 K": 12, "600 K": 29, "900 K": 42}, "doping_at_that_power_factor_per_cm3": {"300 K": 2e+20, "600 K": 4e+20, "900 K": 5e+20}, "seebeck_coefficient_at_that_power_factor_microvolt_per_K": {"300 K": 135, "600 K": 156, "900 K": 169}, "gap_of_these_bands_eV": 2.14}, "structure": {"origin_choice": 2, "cell": {"a": 6.562, "c": 13.436}, "sites": [["Ba", "4a", 0, 0.75, 0.125], ["Au", "8d", 0, 0, 0.5], ["Se", "8e", 0, 0.25, 0.1169]], "relaxed_in": "r²SCAN+rVV10", "starting_structure": "a calculated one, made by putting other elements into a structure from the Materials Project or the Crystallography Open Database and relaxing it with the learned potential PET-OMat"}, "ground_state": {"method": "r²SCAN+rVV10", "program": "dft", "energy_above_hull_meV_per_atom": 22, "magnetic_order": "none"}, "notes_on_the_results": {"notes": ["The bands are r²SCAN's, corrected by a fit to HSE06's own levels at 35 k-points. Near the edges the fit misses a point that is left out of it by about 2 meV, on average.", "The bands have a gap of 2.14 eV, against a gap of 1.59 eV in r²SCAN with spin–orbit coupling.", "Within 0.3 eV of their top, the valence bands have maxima at Γ (one valley), at the zone-boundary point k = (0, 0, 1) (one valley, shared by 2 bands, 0.01 eV lower) and at Γ (one valley, 0.11 eV lower). Here k is in the reciprocal axes of the conventional cell. Valleys with a barrier of under 15 meV between them count as one."]}, "run_times": {"this_property": ["r²SCAN single point, 2 runs (10 atoms): 8 s (32 k-points) and 13 s (147 k-points) on 4 vCPUs (AMD EPYC).", "r²SCAN single point with band energies, 2 runs (10 atoms, 32 k-points): 6 s (bands at 3 k-points) and 15 s (bands at 40 k-points) on 4 vCPUs (AMD EPYC).", "r²SCAN+SOC single point with band energies, 3 runs (10 atoms, 32 k-points): from 25 s (bands at 20 k-points) to 47 s (bands at 71 k-points) on 16 vCPUs (Intel Xeon), summing to 1.8 min.", "r²SCAN+SOC single point with band energies (10 atoms, 32 k-points, bands at 5 k-points): 49 s on 4 vCPUs (Intel Xeon).", "Gaussian-process model of a hybrid's correction to the bands, 3 runs: 1 s each on 4 vCPUs (Intel Xeon), summing to 3 s.", "HSE06+SOC single point with band energies, 3 runs (10 atoms, 16 k-points, light settings): from 69 s (bands at 9 k-points) to 1.9 min (bands at 12 k-points) on 32 vCPUs (Intel Xeon), summing to 4.4 min.", "BoltzTraP2, band interpolation and Boltzmann transport (10 atoms, 9 bands, 131 irreducible k-points): 3 s on 4 vCPUs (Intel Xeon).", "BoltzTraP2, band interpolation and search for valleys (10 atoms, 9 bands, 131 irreducible k-points): 2 s on 4 vCPUs (Intel Xeon).", "Together these used 2.9 vCPU-hours."]}}